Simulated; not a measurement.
{"formula": "Rb4MgCdPb2", "space_group": "C2/m", "property": "refractive index and optical absorption", "method": {"name": "r²SCAN by independent particles, moved to HSE06's gap, without excitons, local fields, phonons or spin–orbit coupling", "program": "dft", "known_error": "In our tests on 54 crystals with direct gaps over 1.2 eV, it missed the refractive index measured below the gap by 3% on average, while Abbe numbers were about a quarter too high, and absorption near the edge was often only half the measured."}, "notes": ["If p, d or f levels of Pb form a band edge, spin–orbit coupling mixes them, which can brighten a weak or forbidden transition, though not one that parity forbids, and can shrink the spread between polarisations.", "The remaining notes are on the crystal's structure and ground state.", "Without spin–orbit coupling, the gap in r²SCAN of a compound of Pb, Bi or Po can be far wider than the real one, as it is in PbTe and Bi₂Te₃."], "caution": "Some of these results are doubtful; see the notes after them.", "structure": {"cell": {"a": 8.952, "b": 11.587, "c": 6.71, "beta": 89.97}, "sites": [["Rb", "8j", 0.1413, 0.3292, 0.2537], ["Mg", "2a", 0, 0, 0], ["Cd", "2c", 0, 0, 0.5], ["Pb", "4i", 0.2567, 0, 0.2473]], "relaxed_in": "r²SCAN", "starting_structure": "a calculated one from the Open Quantum Materials Database"}, "values": {"refractive_index_at_long_wavelengths": 3.56, "electronic_permittivity": 12.7, "refractive_index_at_589_nm": 2.63, "refractive_index_at_589_nm_by_polarisation": {"nearly perpendicular to the bc plane": 2.82, "at 8° from c": 3.17, "along b": 1.83}, "birefringence_at_long_wavelengths": 0.855, "birefringence_at_589_nm": 1.345, "abbe_number": null, "onset_of_direct_absorption_at_1_per_μm_eV": 0.66, "onset_above_band_gap_eV": 0.44, "onset_of_direct_absorption_at_10_per_μm_eV": 1.33, "direct_absorption_at_589_nm_per_μm": 71, "efficiency_of_an_ideal_solar_cell_0.5_μm_thick_by_direct_absorption_percent": 1.9}, "ground_state": {"method": "r²SCAN", "program": "dft", "energy_above_hull_meV_per_atom": 0, "magnetic_order": "none"}, "notes_on_the_results": {"notes": ["Every transition is moved up by 0.01 eV, which makes the least direct gap 0.50 eV, as in HSE06. The band gap in HSE06 is 0.23 eV, and without phonons nothing is absorbed between the two.", "The transition across r²SCAN's least direct gap, at Γ, is forbidden or nearly so: its Kane energy 2|p|²/m is under 0.01 eV. The first transition at that point whose mean Kane energy is 1 eV or more lies 0.19 eV higher.", "Some polarisation reaches 1 per μm at 0.60 eV, and at 0.84 eV all of them do, a spread of 0.24 eV. The first polarisation lies along b and the last at 3° from a, 90° apart.", "Up to 7 eV, the mean ε₂, smoothed by 0.1 eV, has peaks of 24 at 1.8 eV and 5.9 at 3.9 eV.", "Light of 589 nm lies above the direct gap, so the index there is the real part of a complex one, which we haven't tested and which can change fast with the wavelength. The mean index doesn't rise from 656 nm to 486, where it is 3.63 and 1.55, so it has no Abbe number.", "Sunlight (AM1.5G) offers 69.0 mA/cm² above the band gap of 0.23 eV, of which a film 500 nm thick on a mirror, with no reflection at its front, absorbs 60.8 by direct transitions. With only the radiative loss of a perfect absorber with that gap, a film's efficiency would be 1.9%.", "Spin–orbit coupling, which is left out, narrows the band gap by 0.07 eV, but hardly changes the least direct one. A solar cell's efficiency could be far from this one.", "The onsets share the error of HSE06's gap. In our tests on 27 semiconductors to which it gave under 1 eV, HSE06 missed the measured gap by 0.2 eV on average."]}, "run_times": {"this_property": ["HSE06 single point with band energies, 2 runs (8 atoms, 48 k-points): 18 s (bands at 6 k-points) and 21 s (bands at 5 k-points) on 16 vCPUs (AMD EPYC).", "r²SCAN single point with independent-particle optics (8 atoms, 96 k-points, 48-point k-mesh for the optics, 105 bands, k·p interpolation between the k-points): 78 s on 4 vCPUs (Intel Xeon).", "r²SCAN single point with independent-particle optics (8 atoms, 96 k-points, 1 k-point for the optics, 12 empty bands): 24 s on 4 vCPUs (Intel Xeon).", "Together these used 17 vCPU-minutes."]}}